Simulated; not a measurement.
{"formula": "Sc2Pt9Zn", "space_group": "P4/mmm", "property": "electric field gradients and quadrupole couplings", "method": {"name": "r²SCAN", "program": "dft", "known_error": "These runs use's own PAW data, which differ from the ground state's."}, "notes": ["The gradients are for atoms at rest. Vzz is the tensor's principal value of largest size. A coupling is the size of eQVzz/h, for the isotope's tabulated quadrupole moment Q (Stone, IAEA, INDC(NDS)-0833, 2021). A site's number counts its element's sites in the structure's order.", "Spin–orbit coupling is left out, which can move the gradients at and beside Pt. In our tests it moved some heavy elements' by next to nothing, and Bi's in Bi₂Se₃ by over half."], "caution": "Some of these results are doubtful; see the notes after them.", "values": {"sites": {"Sc": {"Vzz_1e21_V_per_m2": -0.1, "asymmetry": 0.0, "isotope": "45Sc", "quadrupole_coupling_size_MHz": 0.537, "highest_NQR_line_MHz": 0.115}, "Pt1": {"Vzz_1e21_V_per_m2": -1.67, "asymmetry": 0.0, "Vzz_axis": "along c"}, "Pt2": {"Vzz_1e21_V_per_m2": -7.38, "asymmetry": 0.47, "Vzz_axis": "at right angles to c"}, "Pt3": {"Vzz_1e21_V_per_m2": -10.2, "asymmetry": 0.0, "Vzz_axis": "along c"}, "Pt4": {"Vzz_1e21_V_per_m2": -6.57, "asymmetry": 0.2, "Vzz_axis": "at right angles to c"}, "Zn": {"Vzz_1e21_V_per_m2": 0.26, "asymmetry": 0.0, "isotope": "67Zn", "quadrupole_coupling_size_MHz": 0.762, "highest_NQR_line_MHz": 0.229}}}, "structure": {"cell": {"a": 3.96, "c": 11.803}, "sites": [["Sc", "2g", 0, 0, 0.3293], ["Pt", "1c", 0.5, 0.5, 0], ["Pt", "2e", 0, 0.5, 0.5], ["Pt", "2h", 0.5, 0.5, 0.3311], ["Pt", "4i", 0, 0.5, 0.1619], ["Zn", "1a", 0, 0, 0]], "relaxed_in": "r²SCAN", "starting_structure": "a calculated one from the Alexandria database"}, "ground_state": {"method": "r²SCAN", "program": "dft", "energy_above_hull_meV_per_atom": 4, "magnetic_order": "none"}, "notes_on_the_results": {"notes": ["At Pt1, a coarser mesh of k-points changes the gradient by 9%.", "By Löwdin's projections in the DFT code, Pt2's d orbitals hold 8.98 electrons, and dxy + dx²−y² − (dxz + dyz)/2 − dz² is +0.07, with z along the axis of Vzz; Pt3's d orbitals hold 8.98 electrons, and dxy + dx²−y² − (dxz + dyz)/2 − dz² is +0.07, with z along the axis of Vzz; Pt4's d orbitals hold 9.01 electrons, and dxy + dx²−y² − (dxz + dyz)/2 − dz² is +0.10, with z along the axis of Vzz. These counts move charge from anions to cations, so they compare only between sites with like neighbours, and to about 0.03 electron. A positive imbalance makes Vzz more positive, but uneven p orbitals, which aren't counted, often outweigh it.", "The gradient at Pt1, Pt2, Pt3 and Pt4 is what is left of large parts that cancel.", "At Sc and Zn, a coarser mesh of k-points may change the gradient by up to a quarter, or by 0.04 × 10²¹ V/m² where it is small.", "We haven't compared a gradient at Pt1, Pt2, Pt3 and Pt4 with measurement, so the known error doesn't cover it."]}, "run_times": {"this_property": ["r²SCAN single point with electric field gradients (12 atoms, 1,014 k-points): 26 s on 4 vCPUs (AMD EPYC).", "r²SCAN single point with electric field gradients on a coarser k-mesh as a check (12 atoms, 486 k-points): 59 s on 4 vCPUs (Intel Xeon).", "r²SCAN single point (12 atoms, 486 k-points): 40 s on 4 vCPUs (AMD EPYC).", "Together these used 8.3 vCPU-minutes."]}}